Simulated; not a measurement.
{"formula": "Sr2Pd4PtSb3", "space_group": "P-4m2", "property": "Bader charges", "method": {"name": "r²SCAN, with Bader's analysis of the density", "program": "our DFT code", "known_error": "In our tests on over 100 crystals, our DFT code's and VASP's mean charges of an element differed by 0.01 e in the median, and by about 0.3 e at most, in perchlorates, where our DFT code's match a calculation with all the electrons."}, "notes": ["Sites are numbered by element in the order of the structure's list, and are given only where an element's atoms differ by 0.05 e or more.", "A Bader charge is not an oxidation state: in a salt it's usually smaller, and in an alloy it also counts how the atoms share the space.", "Our own script averages the atoms' charges, and gives any maximum of the density on a bond between two like atoms of a non-metal or metalloid to those atoms.", "Electrons between the atoms, as in an electride, count as an atom's unless the density has a maximum there.", "The values leave out spin–orbit coupling."], "structure": {"cell": {"a": 4.503, "c": 10.995}, "sites": [["Sr", "2g", 0, 0.5, 0.2604], ["Pd", "1a", 0, 0, 0], ["Pd", "1b", 0.5, 0.5, 0], ["Pd", "2g", 0, 0.5, 0.6347], ["Pt", "1c", 0.5, 0.5, 0.5], ["Sb", "1d", 0, 0, 0.5], ["Sb", "2g", 0, 0.5, 0.8705]], "relaxed_in": "r²SCAN", "starting_structure": "a calculated one from the Alexandria database"}, "values": {"mean_charges_e": {"Sr": 1.44, "Pd": -0.56, "Pt": -0.7, "Sb": 0.02}, "charges_of_unlike_sites_e": {"Pd1": -0.52, "Pd2": -0.52, "Pd3": -0.59, "Sb1": 0.11, "Sb2": -0.03}, "mean_basin_volumes_Å3": {"Sr": 18.9, "Pd": 21.5, "Pt": 24.1, "Sb": 25.0}}, "ground_state": {"method": "r²SCAN", "program": "our DFT code", "energy_above_hull_meV_per_atom": 68, "magnetic_order": "none"}, "run_times": {"this_property": ["Our DFT code, r²SCAN single point with Bader charges (10 atoms, 384 k-points): 1.8 min on 4 vCPUs (Intel Xeon)."]}}